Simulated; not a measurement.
{"formula": "LiPuVF6", "space_group": "P-31c", "property": "relaxed structure and formation energy", "method": {"name": "r²SCAN+U (U = 1 eV on V)", "program": "dft", "known_error": "On oxides and halides with a U in our tests, it missed measured formation enthalpies by 0.03 eV per atom and volumes by 1% on average."}, "notes": ["A learned potential took the relaxation's first steps, and DFT finished it. No distortion of lower symmetry was looked for, except any that an order of spins or orbitals brings, so the crystal may be unstable against one.", "The values with spin–orbit coupling rest on a further run, with no atom moved and the spins started along c. All the others leave it out. With Pa to Cm we haven't tested the coupling's effect on the formation energy against measurement, and it can differ much between functionals and between programs.", "The hull is built from a list of measured and predicted phases of these elements, in the same method. Most of those were relaxed by a learned potential and then loosely by DFT, which in a few left the potential's cell as it was.", "The energies of the metals with a U, and of O₂, F₂ and Cl₂, each have a shift that is fitted to measured formation enthalpies.", "In our tests on fluorides of Cr and Co, the method favoured the metal's higher valence by about 0.2 eV per metal atom, which bears on the energy above the hull.", "The density takes Pu's mass number as 244.", "Our list of phases has no other structure of this formula, so none was compared.", "A partly filled 5f shell has several states in r²SCAN, and a calculation can end in one that is up to 0.1 eV per atom above the lowest, with another gap and another ranking of the magnetic orders.", "The moments on plutonium are the spins alone, without the orbital moment, which opposes the spin and is usually as large or larger. The real moments on plutonium, and their order, may be quite different, or they may vanish. With five 5f electrons plutonium's real moment is about 1 μB at most, and with six it is zero, so a larger spin here doesn't mean a larger real moment.", "Plutonium has no stable isotope, so this crystal is radioactive.", "Its gap is called direct or indirect in the zone of the magnetic cell, which is twice as large as the crystal's primitive cell and folds its bands. r²SCAN puts the filled 5f levels of plutonium too high and the empty ones too low, so the real gap may be much wider than r²SCAN's, as it was by 1.5 to 2 eV in our tests of three dioxides.", "r²SCAN+U can choose the wrong magnetic order, or give one to a crystal that really has none."], "values": {"formation_energy_eV_per_atom": -3.512, "energy_above_hull_meV_per_atom": 65, "band_gap_eV": 1.06, "gap_is_direct": false, "least_direct_gap_eV": 1.08, "density_g_per_cm3": 5.71, "volume_Å3_per_atom": 13.43, "magnetic_order": "antiferromagnetic", "kind_of_order_is_decided_in_this_method": true, "net_moment_μB_per_formula_unit": 0.0, "formation_energy_with_spin_orbit_eV_per_atom": -3.492, "band_gap_with_spin_orbit_eV": 1.02, "dimensions_of_bonding": 3, "is_polar": false, "nearest_neighbours_Å": {"Li–F": 2.02, "V–F": 2.07, "Pu–F": 2.31}, "neighbours": {"Li": "6 F at 2.02 Å [LiF₆ octahedron]", "Pu": "6 F at 2.31 Å [PuF₆ octahedron, angles 86 to 94°]", "V": "6 F at 2.07 Å [VF₆ octahedron, angles 84 to 92°]", "F": "1 Li at 2.02 Å, 1 V at 2.07 Å and 1 Pu at 2.31 Å"}, "shortest_distances_of_other_pairs_Å": {"Li–V": 3.01, "Li–Pu": 3.96, "Pu–V": 3.96}, "lowest_mixture_of_other_formulas": [{"formula": "PuF3", "space_group": "P6_3cm", "share_of_atoms": 0.444, "formation_energy_eV_per_atom": -4.209, "structure_is_by_analogy": true}, {"formula": "VF2", "space_group": "P4_2/mnm", "share_of_atoms": 0.333, "formation_energy_eV_per_atom": -2.998, "structure_is_from": "the Materials Project"}, {"formula": "LiF", "space_group": "Fm-3m", "share_of_atoms": 0.222, "formation_energy_eV_per_atom": -3.182, "structure_is_from": "the Materials Project"}], "energy_above_that_mixture_meV_per_atom": 65}, "structure": {"cell": {"a": 5.21, "c": 10.285}, "sites": [["Li", "2c", "1/3", "2/3", 0.25], ["Pu", "2b", 0, 0, 0], ["V", "2d", "2/3", "1/3", 0.25], ["F", "12i", 0.0066, 0.3526, 0.1389]], "relaxed_in": "r²SCAN+U (U = 1 eV on V)", "before_relaxation": {"source": "a calculated one from the Alexandria database", "space_group": "P-31c", "cell": {"a": 5.314, "c": 10.319}, "sites": [["Li", "2c", "1/3", "2/3", 0.25], ["Pu", "2b", 0, 0, 0], ["V", "2d", "2/3", "1/3", 0.25], ["F", "12i", 0.0043, 0.3486, 0.1376]]}}, "notes_on_the_results": {"notes": ["Through its 6 F, Li shares edges with 3 V, and corners with 6 Pu. Through its 6 F, Pu shares corners with 6 Li and 6 V. Through its 6 F, V shares edges with 3 Li, and corners with 6 Pu.", "The formation energy is relative to bcc Li, distorted δ-Pu (not its usual form, antiferromagnetic in r²SCAN, unlike the real metal), V's fitted energy and F₂'s fitted energy.", "In its magnetic order, a distortion strains the crystal by up to 0.4% and shifts atoms by up to 0.03 Å, which is averaged out in the structure that is given. Before that averaging, Pu has 6 F (4 at 2.30 and 2 at 2.34 Å).", "Occupations of the d shells' natural orbitals, out of 1 for each spin, with U = 1 eV on V: V, majority 1.00, 0.98 × 2, 0.11 × 2 and minority 0.10 × 2, 0.03 × 3."]}, "run_times": {"relaxation_and_ground_state": ["The learned potential PET-OMat, first guess at the structure, which DFT may not use (18 atoms): 10 s on 4 vCPUs (Intel Xeon).", "r²SCAN+U single point, 5 runs (18 atoms, spin-polarised): from 42 s (48 k-points) to 73 s (108 k-points, light settings) on 4 vCPUs (Intel Xeon), summing to 4.2 min.", "r²SCAN+U single point, 10 runs (spin-polarised): from 7 s (18 atoms, 108 k-points, light settings) to 13 min (72 atoms, 64 k-points) on 16 vCPUs, summing to 17 min.", "r²SCAN+U relaxation, 3 runs (spin-polarised): from 86 s (18 atoms, 75 k-points, 8 steps) to 24 min (72 atoms, 24 k-points, 7 steps) on 16 vCPUs (Intel Xeon), summing to 31 min.", "r²SCAN+U single point with band energies, 3 runs (36 atoms, spin-polarised): from 20 s (16 k-points, bands at 14 k-points) to 3.1 min (128 k-points, bands at 30 k-points) on 16 vCPUs, summing to 4.7 min.", "r²SCAN+U+SOC single point with band energies (36 atoms, 16 k-points, bands at 14 k-points): 3.6 min on 16 vCPUs (AMD EPYC).", "Together these used 15 vCPU-hours."]}}